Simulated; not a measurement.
{"formula": "RbYTiS4", "space_group": "P2_1/m", "property": "spin–orbit splittings at the band edges", "method": {"name": "r²SCAN with spin–orbit coupling", "program": "dft", "known_error": "In our tests on 11 semiconductors with no atom heavier than tellurium, r²SCAN's split-off energies were typically 5% under the measured ones (in Carrier and Wei, arXiv:cond-mat/0403409), while its gaps are usually too narrow, and its spin splittings have had only one test against measurement (Sakano et al., arXiv:1205.3005)."}, "notes": ["The bands, and so the gap, were made self-consistent with spin–orbit coupling, with no atom moved.", "The crystal has an inversion, which with time reversal keeps every level twofold, so no band's spins are split.", "Coordinates of k are in the reciprocal axes of the conventional cell.", "The remaining notes are on the crystal's structure and ground state.", "The gap in r²SCAN+rVV10 is typically 20 to 30% too narrow, by our tests."], "structure": {"cell": {"a": 6.561, "b": 6.679, "c": 8.972, "beta": 108.9}, "sites": [["Rb", "2e", 0.2382, 0.25, 0.4414], ["Y", "2e", 0.2832, 0.25, 0.9522], ["Ti", "2e", 0.7295, 0.25, 0.8299], ["S", "2e", 0.934, 0.25, 0.6738], ["S", "2e", 0.9462, 0.25, 0.0765], ["S", "4f", 0.4906, 0.5052, 0.7969]], "relaxed_in": "r²SCAN+rVV10", "starting_structure": "a calculated one from the Alexandria database"}, "values": {"r²SCAN_gap_without_the_coupling_eV": 2.39, "r²SCAN_gap_with_the_coupling_eV": 2.39, "valence_top_at": "near k = (0.5, 0, −0.04)", "conduction_bottom_at": "near k = (0.29, 0, −0.04)", "valence_spin_splitting_meV": 0, "valence_spin_splitting_coefficient_α_eV_Å": 0, "conduction_spin_splitting_meV": 0, "conduction_spin_splitting_coefficient_α_eV_Å": 0}, "ground_state": {"method": "r²SCAN+rVV10", "program": "dft", "energy_above_hull_meV_per_atom": 40, "magnetic_order": "none"}, "notes_on_the_results": {"notes": ["Without the coupling, neither edge is a threefold level that lies clear of the other bands, so no split-off energy is given."]}, "run_times": {"this_property": ["r²SCAN single point, 2 runs (14 atoms): 10 s (24 k-points) and 21 s (96 k-points) on 4 vCPUs (Intel Xeon).", "r²SCAN single point with band energies (14 atoms, 24 k-points, bands at 87 k-points): 7 s on 16 vCPUs (Intel Xeon).", "r²SCAN single point with band energies (14 atoms, 24 k-points, bands at 34 k-points): 15 s on 4 vCPUs (Intel Xeon).", "r²SCAN+SOC single point with band energies (14 atoms, 24 k-points, with a search for the band edges over many further k-points): 15 s on 16 vCPUs (Intel Xeon).", "Together these used 8.9 vCPU-minutes."]}}